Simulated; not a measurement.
{"formula": "SrCl2", "space_group": "Fm-3m", "property": "the elastic constants, and the bulk, shear and Young's moduli", "method": {"name": "small strains, starting from the crystal as relaxed in vdW-DF2", "program": "VASP 6.6.1", "run_in": "vdW-DF2", "as_run": ["VASP strained the relaxed crystal, in vdW-DF2."], "in_general": "The cell is strained slightly along each independent direction, its atoms are relaxed, and the elastic constants are read from the stresses, in the ground state's own method and magnetic order. The moduli are Hill's means for a dense polycrystal at 0 K. They say how a perfect crystal gives at first, and nothing of when it yields or breaks. Our DFT code, VASP or ABINIT gives the forces and stresses, and our own scripts fit the constants to them. Outside our DFT code they also relax the atoms, and they correct VASP's stress for its cutoff."}, "notes": ["VASP strained the relaxed crystal, in vdW-DF2."], "values": {"bulk_modulus_in_GPa": 35, "shear_modulus_in_GPa": 13, "Young's_modulus_in_GPa": 35}, "structure": {"cell": {"a": 7.114}, "sites": [["Sr", "4a", 0, 0, 0], ["Cl", "8c", 0.25, 0.25, 0.25]], "relaxed_in": "vdW-DF2", "starting_structure": "a measured one from the Crystallography Open Database"}, "notes_on_the_results": {"notes": ["Elastic constants in GPa (atoms relaxed under strains of about 1%): C₁₁ = 68.9, C₁₂ = 18.7, C₄₄ = 8.4.", "A polycrystal, by Hill's mean: bulk modulus 35.4 GPa, shear modulus 13.3 GPa, Young's modulus 35.4 GPa, Poisson's ratio 0.33."]}, "run_times": {"this_calculation": ["The learned potential PET-OMat, finite-difference Hessian to precondition DFT's relaxation, 2 runs (3 atoms): 8 to 9 s each on 4 vCPUs (AMD EPYC).", "VASP, vdW-DF2 relaxation in a fixed cell for the elastic constants, 2 runs (3 atoms, 6×6×6 k-mesh, 3 steps): 56 to 59 s each on 16 vCPUs (AMD EPYC).", "Together these used 32 vCPU-minutes."]}}